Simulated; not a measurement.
{"formula": "CeIrGe", "space_group": "Pnma", "property": "a calculation that gave no result", "of": {"calculation": "magnetocrystalline anisotropy", "settings": {"functional": "r2SCAN", "self-consistent": false}}, "method": {"name": "magnetocrystalline anisotropy, for the crystal as relaxed in r²SCAN", "program": "dft"}, "notes": ["The remaining notes are on the crystal's structure and ground state.", "r²SCAN leaves the 4f electron of trivalent Ce at the Fermi level, which can make an insulator a metal. A partly filled 4f shell has several states in r²SCAN, and a calculation can end in one that is up to 0.1 eV per atom above the lowest.", "r²SCAN can give a metal moments that are too large, or that the real one lacks, and can choose the wrong order."], "structure": {"cell": {"a": 7.11, "b": 4.407, "c": 7.54}, "sites": [["Ce", "4c", 0.016, 0.25, 0.1992], ["Ir", "4c", 0.2874, 0.25, 0.9109], ["Ge", "4c", 0.176, 0.25, 0.5834]], "relaxed_in": "r²SCAN", "starting_structure": "a measured one from the Crystallography Open Database"}, "ground_state": {"method": "r²SCAN", "program": "dft", "energy_above_hull_meV_per_atom": 0, "magnetic_order": "ferromagnetic"}, "notes_on_the_results": {"notes": ["The anisotropy is not settled, since the spins' response to spin–orbit coupling could not be solved."]}, "run_times": {"this_calculation": ["r²SCAN single point with force-theorem magnetic anisotropy, stopped by an error (12 atoms, 250 k-points, spin-polarised): 1.7 min on 16 vCPUs (AMD EPYC)."]}}